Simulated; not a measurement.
{"formula": "GaAl3O6", "space_group": "R-3", "property": "point defect", "of": {"defect": "interstitial Ga"}, "method": {"name": "HSE06 supercell at one k-point, with the atoms held where r²SCAN left them after a search in PBEsol, and corrected for its size", "program": "VASP 6.6.1, with our DFT code for the band gap and the permittivities, and pydefect 0.10.1 for the correction", "known_error": "This sort of defect wasn't checked systematically, but donors' levels deeper than 0.1 eV were 0.3 eV from measured ones on average, and anion vacancies' 0.5 eV."}, "notes": ["Charges from +3 to +1 were calculated, in a supercell of 80 atoms whose images lie 9.6 Å apart. There, at one mean-value k-point, away from Γ, VASP relaxed six defect structures with PBEsol, and then, with r²SCAN, the best at each charge that the defect held. A relaxation stops, often at its first step in the second functional, once it is predicted to gain under 4 meV more in the first or 8 meV in the second, and that gain is counted. One that runs out of steps may have up to 50 meV left. The size correction (after Kumagai and Oba) uses a static permittivity of 10.0 to 12.8 by axis.", "Only its likeliest places were calculated, so a lower one may have been missed. Only the nearest neighbours are listed, so longer bonds may be left out.", "The remaining notes are on the crystal's structure and ground state.", "The gap in r²SCAN is typically 20 to 30% too narrow, by our tests."], "caution": "Some of these results are doubtful; see the notes after them.", "structure": {"cell": {"a": 4.816, "c": 26.233}, "sites": [["Ga", "6c", 0, 0, 0.0722], ["Al", "6c", 0, 0, 0.1751], ["Al", "6c", 0, 0, 0.3246], ["Al", "6c", 0, 0, 0.4272], ["O", "18f", 0.0011, 0.3114, 0.1259], ["O", "18f", 0.0115, 0.7051, 0.3746]], "relaxed_in": "r²SCAN", "starting_structure": "an ordered model of a disordered alloy, made by putting other elements into a structure from the Materials Project or the Crystallography Open Database and relaxing it with the learned potential PET-OMat"}, "values": {"host_band_gap_eV": 6.88, "stable_charges": null, "transition_levels": [{"charges": "+3/+1", "above_valence_band_eV": 5.39, "below_conduction_band_eV": 1.49}, {"charges": "+1/0", "above_valence_band_eV": null, "below_conduction_band_eV": null}]}, "ground_state": {"method": "r²SCAN", "program": "our DFT code", "energy_above_hull_meV_per_atom": 13, "magnetic_order": "none"}, "notes_on_the_results": {"notes": ["VASP then ran HSE06 on three of the defect's structures and on the perfect cell, with the atoms held. Those are the states that were stable in r²SCAN or might become so, and the hybrid hasn't tested any other charge. The valence-band top is the perfect cell's highest level, moved by r²SCAN's step from its k-point to the true top, and the gap of 6.9 eV is HSE06's by our DFT code.", "The study in r²SCAN has these doubts. No charge more negative than +1 was calculated. The defect may rearrange again to take more carriers, so which of those are stable isn't known. The hybrid ran only on its structures, so a level beside a charge of 0 isn't settled here either.", "As the Fermi level rises through the gap, the defect's charge seems to go from +3 to +1, then 0. (+3/+1) lies 5.39 eV above the valence-band top and 1.49 eV below the conduction-band bottom. It takes more than one electron at once (negative U), and there the charge +2 lies 0.74 eV higher. (+1/0) is shallow: no supercell had that charge, and a hydrogen-like model with a calculated band mass of 0.39 free-electron masses binds it by roughly 0.045 eV. No negative state was found to be stable in the gap.", "Counting from the valence-band top, the study from r²SCAN's energies, in the same gap, has (+3/+1) at 5.46 eV; (+1/0) shallow, about 0.045 eV from the conduction-band bottom by a hydrogen-like model. Not all of that study's levels are settled.", "At a charge of +3, it has 6 O at 1.93 Å. At a charge of +1, it has 6 O at 2.01 to 2.24 Å and 2 Al at 2.13 to 2.44 Å.", "No run was made at a charge of 0, so a deeper state there isn't ruled out. No run was made at a negative charge, since the search stops where PBEsol shows no level of the defect's own for more electrons, so such a state isn't ruled out. No search was made for a distortion that traps its electron on the host's atoms, and one so light is taken to stay free.", "HSE06 often makes so wide a gap too narrow, by a few tenths of an eV or, in the widest, by over 2 eV, so levels may lie further from one edge or both than is given, and one just inside the true gap may be missed."]}, "run_times": {"this_property": ["Our DFT code, r²SCAN single point (20 atoms, 50 k-points): 4 s on 4 vCPUs (AMD EPYC 9R45).", "Our DFT code, HSE06 single point with band energies (20 atoms, 32 k-points, bands at 1 k-point): 32 s on 16 vCPUs (AMD EPYC).", "Our DFT code, r²SCAN single point with band energies (20 atoms, 108 k-points, bands at 4 k-points): 10 s on 4 vCPUs (AMD EPYC).", "Our DFT code, r²SCAN DFPT Γ-point phonons, permittivity and Born charges with their ground state (20 atoms, 50 k-points, 50-point k-mesh for the density and further k-points of its own for the field's response): 23 s on 16 vCPUs (AMD EPYC).", "pydefect, finite-size charge corrections, 12 runs: 2 to 3 s each on 4 vCPUs, summing to 26 s.", "Its runs, timed or not, include those on the perfect crystal, and the semilocal search for the defect's structures."]}}